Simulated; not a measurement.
{"formula": "AgCuF3", "space_group": "P4/mmm", "property": "altermagnetism and spin splitting", "method": {"name": "r²SCAN+U (U = 3 eV on Cu)", "program": "dft", "known_error": "Its classing of a given order agreed with a second analysis for all 137 antiferromagnets in our tests, so it is as sure as the calculated order and structure."}, "notes": ["These values belong to the calculated collinear order, which may well not be the real one, and another order would have others.", "In the calculated order, spins are opposed in all of the Cu–Cu pairs at 3.81 Å and in none at 4.33 Å. The real crystal's pattern can be another.", "The remaining notes are on the crystal's structure and ground state.", "In our tests on five chlorides and bromides, the gap in r²SCAN with a U was up to 1.5 eV too narrow. We have tested no fluoride, whose gap may be several eV too narrow.", "r²SCAN+U can choose the wrong magnetic order, or give one to a crystal that really has none.", "Where Cu is beyond divalent, the gap and the moments can be false: r²SCAN with a U gave both to LaCuO₃, whose films are paramagnetic metals (Wang et al., arXiv:2504.07369, 2025).", "With a U, an order of the d orbitals can distort a crystal far more than it really does."], "caution": "The crystal's structure or ground state is in some doubt; see the notes after the results.", "values": {"is_altermagnet": false, "largest_spin_moment_within_a_sphere_μB": 0.8}, "structure": {"cell": {"a": 3.808, "c": 4.326}, "sites": [["Ag", "1a", 0, 0, 0], ["Cu", "1d", 0.5, 0.5, 0.5], ["F", "1c", 0.5, 0.5, 0], ["F", "2e", 0, 0.5, 0.5]], "relaxed_in": "r²SCAN+U (U = 3 eV on Cu)", "starting_structure": "a calculated one from the Alexandria database"}, "ground_state": {"method": "r²SCAN+U", "program": "dft", "energy_above_hull_meV_per_atom": 55, "magnetic_order": "antiferromagnetic", "kind_of_order_is_decided_in_this_method": false}, "notes_on_the_results": {"notes": ["It isn't an altermagnet, since a translation takes one spin's atoms to the other's, which makes the two spins' bands the same at every k-point. None of the orders that were searched is one.", "The remaining notes are on the crystal's structure and ground state.", "The crystal's relaxation began in space group Pm-3m with 5 atoms in the primitive cell, and didn't keep that symmetry.", "Another structure of this formula, one from the Materials Project in space group P-1, lies 55 meV per atom below the crystal.", "In rougher runs, whose k-points may differ, another magnetic order lies only 2.0 meV per Cu above the one that is given, and has a gap in r²SCAN+U that is about 0.4 eV narrower.", "The magnetic order is in doubt, since the runs that ranked the orders may have filled the orbitals differently."]}}